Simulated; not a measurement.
{"formula": "LaTaVGe2", "space_group": "I-4m2", "property": "magnetic ground state among collinear orders", "method": {"name": "r²SCAN", "program": "dft", "known_error": "On metals of V to Ni other than oxides and halides in our tests, it told rightly whether a magnet has a net moment or is an antiferromagnet in 82 of 96, made strong magnets' net moments 14% too large on average, and gave moments to 13 of 22 that have no magnetic order. Its competing phases and elements may have used any of our builds. Put on one zero, their energies agreed within 0.13 meV per atom in nine of ten, but about one magnetic run in fifty ended in another state."}, "notes": ["The moments are spins alone, and a site's is that within a sphere whose radius is about 0.4 of its atom's shortest bond.", "The values with spin–orbit coupling rest on a further run, with no atom moved and the spins started along c. All the others leave it out.", "Plain r²SCAN's moments in the antiferromagnetic metals that we tested were about right where the measured ones are large, but 1 to 2 μB too high where those are about 2 μB or less. Plain r²SCAN also gives moments, small or large, to many metals that have no magnetic order."], "caution": "Some of these results are doubtful; see the notes after them.", "structure": {"cell": {"a": 4.081, "c": 12.009}, "sites": [["La", "2a", 0, 0, 0], ["Ta", "2c", 0, 0.5, 0.25], ["V", "2d", 0, 0.5, 0.75], ["Ge", "4e", 0, 0, 0.3872]], "relaxed_in": "r²SCAN", "starting_structure": "a calculated one from the Alexandria database"}, "values": {"magnetic_order": "antiferromagnetic", "kind_of_order_is_decided_in_this_method": true, "net_moment_μB_per_formula_unit": 0.0, "site_moments_μB": {"Ta": [0.03, -0.03], "V": [1.12, -1.12]}, "with_spin_orbit": {"sizes_of_spin_moments_μB": {"V": 1.13}}, "without_it_on_the_same_k_points": {"sizes_of_spin_moments_μB": {"V": 1.14}}, "list_of_orders": [{"order": "the ground state's order (spins opposed in all of the V–V pairs at 4.05 Å)", "energy_meV_per_magnetic_atom": -12.8}, {"order": "no moments", "energy_meV_per_magnetic_atom": 0}]}, "ground_state": {"method": "r²SCAN", "program": "dft", "energy_above_hull_meV_per_atom": 90}, "notes_on_the_results": {"notes": ["By their coarse meshes of k-points, the list's energies can be several meV off.", "Spins are opposed in all of the V–V pairs at 4.08 Å and in none at 5.77 Å. The spins form alternating (110) layers, 2.9 Å apart. Only some starts reach its moments, and DFT often gives such a metal moments that the real one lacks, so this one's may not be real.", "This is the lowest state found from seven collinear starts. The list's distances and energies, per V, are from rougher runs with fewer k-points, on the structure relaxed from parallel spins. With the two compared states relaxed and with the full k-points, this state lies 21 meV per V below the state without moments."]}}